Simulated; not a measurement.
{"material": "amorphous As₂₂In₁₈Se₆₀", "nominal_atomic_percent": {"As": 22.0, "In": 18.0, "Se": 60.0}, "how_its_cells_were_made": "A learned potential (a NEP) cooled 6 melts of about 100 atoms (starting temperature 1200 K) at 0.7 to 2.1 K/ps, under 0.3 GPa, and another, PET-MAD, annealed them. VASP, in r²SCAN+rVV10 without spin, then relaxed each glass's atoms and volume at 0 K. The melts were cooled under a load, which was chosen to bring six trial glasses near their measured densities. So fast a quench leaves more disorder than a real glass has, and the composition may really crystallise or unmix.", "cell": "Number 1 of 5. One cell's values scatter about the glass's.", "atoms_in_the_cell": {"As": 22, "In": 18, "Se": 60}, "structure": {"method": "A learned potential's quench, last relaxed in r²SCAN+rVV10 by our DFT code.", "cubic_cell_side_angstrom": 14.13, "positions_angstrom": {"As": [[1.33, 5.1, 2.39], [13.55, 8.29, 3.62], [8.89, 13.77, 3.88], [3.83, 12.9, 4.33], [2.74, 2.08, 5.3], [12.28, 2.24, 8.52], [0.41, 8.48, 9.74], [10.61, 6.26, 13.23], [9.95, 2.31, 13.16], [7.19, 1.69, 8.4], [8.91, 1.38, 1.25], [5.61, 8.51, 6.65], [10.49, 12.81, 7.05], [5.22, 3.07, 2.99], [4.8, 5.03, 14.09], [4.69, 10.83, 6.97], [8.84, 8.93, 12.17], [13.81, 4.25, 5.2], [9.07, 9.41, 9.7], [10.11, 7.63, 4.98], [2.83, 4.51, 8.24], [6.51, 1.38, 5.99]], "In": [[2.12, 2.59, 12.12], [11.48, 11.22, 3.49], [11.78, 11.57, 10.48], [3.89, 13.91, 11.3], [6.26, 9.52, 3.3], [5.46, 8.58, 14.06], [2.43, 11.05, 1.48], [3.75, 6.68, 11.19], [7.63, 6.0, 2.81], [9.1, 4.48, 6.35], [13.01, 10.27, 6.95], [5.39, 10.14, 10.84], [10.78, 12.93, 14.09], [13.34, 5.47, 11.03], [3.06, 0.58, 0.86], [13.12, 9.75, 14.12], [9.69, 3.82, 9.92], [0.23, 13.61, 12.53]], "Se": [[2.97, 10.91, 8.73], [11.59, 8.7, 2.27], [1.61, 5.64, 4.71], [0.64, 2.37, 6.43], [6.76, 4.04, 1.2], [11.17, 13.85, 4.82], [4.19, 3.67, 6.43], [6.83, 8.62, 9.3], [10.55, 6.21, 10.82], [8.24, 13.62, 0.01], [12.6, 2.96, 10.87], [9.16, 6.98, 7.08], [3.12, 14.05, 6.34], [3.93, 6.62, 8.59], [1.51, 0.61, 10.43], [7.77, 8.24, 1.57], [13.75, 3.48, 2.9], [5.36, 0.8, 2.37], [3.06, 3.35, 1.87], [4.14, 3.47, 10.05], [5.34, 12.46, 9.79], [10.14, 1.28, 8.96], [14.07, 11.07, 11.8], [7.31, 9.83, 5.59], [11.13, 0.92, 1.79], [12.77, 12.77, 8.0], [3.43, 9.09, 12.19], [5.89, 5.87, 4.71], [10.02, 5.46, 3.78], [4.51, 1.71, 12.96], [13.95, 10.58, 4.42], [12.93, 6.93, 13.27], [7.11, 10.43, 12.86], [1.86, 13.22, 2.92], [8.95, 11.64, 2.8], [0.65, 1.56, 0.01], [6.11, 6.33, 12.43], [7.35, 4.05, 8.45], [1.83, 5.19, 12.32], [11.31, 4.07, 14.05], [1.39, 9.34, 7.68], [12.23, 9.09, 9.26], [3.16, 10.69, 5.13], [7.5, 13.26, 5.78], [8.16, 3.2, 12.02], [10.5, 10.56, 6.11], [12.88, 12.09, 1.26], [2.76, 12.55, 13.43], [11.39, 4.39, 7.75], [4.72, 1.49, 9.03], [5.04, 10.92, 1.52], [4.5, 7.78, 4.46], [11.73, 14.0, 11.89], [0.13, 6.31, 8.8], [4.02, 6.8, 1.29], [1.23, 8.88, 1.05], [10.65, 10.34, 12.92], [9.2, 11.78, 9.71], [8.06, 2.73, 4.76], [12.43, 7.43, 5.67]]}}, "density": {"method": "The volume that VASP's r²SCAN+rVV10 gave after the learned potential's quench.", "known_error": "It was about 4% under the measured density in 32 chalcogenide glasses and films.", "g_per_cm3": 4.98}, "thermal_conductivity": {"method": "Calculated by the harmonic theory of Allen and Feldman, in r²SCAN+rVV10 without spin, by our plane-wave PAW DFT code. That relaxed the cell's atoms again at its volume, to 0.003 eV/Å, and found its force constants by perturbation theory, at 300 eV and Γ. They were interpolated to 4×4×4 wavevectors. The long-ranged forces of the Born charges are left out in this cell, where the filled and empty levels at that k-point, which may be a defect's, lie within 0.5 eV, and the levels there are smeared by 0.05 eV. A mode's diffusivity sums its couplings to the others by the heat flux, and we gave that sum's delta function a Gaussian's standard deviation of 0.39 meV, which is four spacings of the lower half of the modes. The modes have Bose–Einstein statistics, and the structure is frozen at every temperature. Anharmonicity, the long free paths of sound waves, any electrons' heat and a film's interfaces are left out.", "known_error": "It usually reads low, and it failed its check on changes. For about 35 chalcogenide glasses and films at room temperature, it gave a median of about 0.75 of the measured value, and 0.6 to 1.15 for eight in ten. Most bulk selenides read about 0.7, as did Ge₂Sb₂Te₅, the best-measured film, while one laboratory's films and two Te-rich glasses mostly read high. It followed the changes among bulk Ge–Ga–Se glasses, but among like tellurides it did worse than assuming none. Other temperatures are unchecked, and many such glasses soften or crystallise below 600 K.", "cautions": ["Some of these results are doubtful; see the notes after them."], "at_300_k_w_per_m_k": 0.169, "along_x_y_and_z_at_300_k_w_per_m_k": [0.142, 0.189, 0.177], "by_temperature_w_per_m_k": {"100 K": 0.152, "150 K": 0.162, "200 K": 0.166, "250 K": 0.168, "300 K": 0.169, "400 K": 0.171, "500 K": 0.171, "600 K": 0.171}, "notes_on_the_results": {"cautions": ["In this cell, some interpolated modes away from Γ are imaginary, and are left out."]}}, "notes_on_the_results": {"remarks": ["1 of the 6 melts showed Bragg peaks at first, and ended amorphous only when cooled again, faster.", "One melt gave no relaxation. The relaxation stalled."]}, "run_times": ["r²SCAN+rVV10 relaxation, perturbation theory and Allen–Feldman sums in our DFT code (100 atoms): 990 s on 16 vCPUs (AMD EPYC)."]}